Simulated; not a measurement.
{"formula": "Ba3Al3As5", "space_group": "R-3c", "property": "point defect", "of": {"defect": "Mg on Al's site", "site": ["Al", "18e", 0.271, 0, 0.25]}, "method": {"name": "r²SCAN+rVV10 supercell at one k-point, searched from several starting structures in PBEsol, corrected for its size, and set against HSE06's band edges", "program": "VASP 6.6.1, with our DFT code for the band edges and the permittivity, and pydefect 0.10.1 for the correction", "known_error": "Twenty-four acceptors' levels were 0.26 eV from measured ones on average, and mostly too deep; formation energies were 0.5 eV off for Schottky and Frenkel pairs, nearly all in halides, and a like calculation of neutral oxygen vacancies was 0.8 eV off."}, "notes": ["The remaining notes are on the crystal's structure and ground state.", "The gap in r²SCAN+rVV10 is typically 20 to 30% too narrow, by our tests."], "caution": "Some of these results are doubtful; see the notes after them.", "structure": {"cell": {"a": 14.969, "c": 29.713}, "sites": [["Ba", "6a", 0, 0, 0.25], ["Ba", "12c", 0, 0, 0.1017], ["Ba", "36f", 0.0243, 0.472, 0.3272], ["Al", "18e", 0.271, 0, 0.25], ["Al", "36f", 0.0315, 0.4767, 0.0489], ["As", "18e", 0.6306, 0, 0.25], ["As", "36f", 0.0393, 0.2237, 0.9313], ["As", "36f", 0.0633, 0.1988, 0.3117]], "relaxed_in": "r²SCAN+rVV10", "starting_structure": "a measured one from the Crystallography Open Database"}, "values": {"host_band_gap_eV": 1.95, "stable_charges": [0, -1], "transition_levels": [{"charges": "0/-1", "above_valence_band_eV": 0.14, "below_conduction_band_eV": 1.81, "kind": "probably a shallow acceptor"}], "formation_energy_with_fermi_level_at_valence_band_top_eV": {"+1": 0.84, "0": 0.79, "-1": 0.92}, "formation_energy_with_fermi_level_in_mid_gap_eV": -0.05, "growth_for_these_energies": {"favours_the_defect": "most", "chemical_potentials_from_elements_at_0_K_eV": {"Mg": -1.4, "Al": -1.09}, "in_equilibrium_with": ["solid Ba₃Al₂As₄ from the Materials Project", "solid BaAs₂ from the Materials Project", "solid BaMg₂As₂ from the Materials Project"]}, "unpaired_electrons": {"0": 1, "-1": 0}}, "ground_state": {"method": "r²SCAN+rVV10", "program": "our DFT code", "energy_above_hull_meV_per_atom": 0, "magnetic_order": "none"}, "notes_on_the_results": {"notes": ["Charges from +1 to −1 were calculated, in a supercell of 66 atoms whose images lie 13.1 Å apart. There, at one mean-value k-point, away from Γ, VASP relaxed ten defect structures with PBEsol, and then, with r²SCAN+rVV10, the best at each charge that the defect held. A relaxation stops, often at its first step in the second functional, once it is predicted to gain under 4 meV more in the first or 8 meV in the second, and that gain is counted. One that runs out of steps may have up to 50 meV left. The size correction (after Kumagai and Oba) uses a static permittivity of 16.1. Of two sites it is on the one that is lowest at a charge of −1, by 0.16 eV in PBEsol. Its other charges were started only there, and on another site its levels may differ.", "Aligned by the mean electrostatic potential, HSE06's valence-band top lies 0.22 eV below r²SCAN+rVV10's, and its conduction-band bottom 0.13 eV above r²SCAN+rVV10's, whose gap is 1.60 eV with the supercell's settings. Unless it is said below, a deep level stays put while those edges move, so its depth changes by that edge's shift.", "No positive state was found to be stable in the gap (though the crossing (+1/0) lies only 0.06 eV inside the valence band). At a charge of 0 the hole has a wide orbital made of the band's own states, so that hole's energy is counted from the valence-band top, and moves with it from r²SCAN to HSE06.", "At a charge of −1, it has 4 As at 2.60 to 2.66 Å and 2 Al at 3.03 Å, where Al had 4 As at 2.46 to 2.54 Å and 2 Al at 3.06 Å. At a charge of 0, with one unpaired electron and 58% of the atoms' spin on six As, it has 4 As at 2.60 to 2.65 Å and 2 Al at 3.02 Å, where Al had 4 As at 2.46 to 2.54 Å and 2 Al at 3.06 Å.", "At a charge of +1 it or the atoms near it can rearrange, but the best such structure that was found misses being stable by 0.06 eV where it comes nearest: it has 4 As at 2.54 Å and 2 Al at 2.92 Å, where Al had 4 As at 2.46 to 2.54 Å and 2 Al at 3.06 Å, and lies 0.8 Å off the site, and two As have formed a bond of 2.79 Å.", "With the Fermi level less than 1.03 eV below the conduction-band bottom its energy is below zero, so it would form until it had pushed the Fermi level back.", "The level (0/−1) is probably shallow, since nearly all of its depth is the correction for the cell's size. Only the nearest neighbours are listed, so longer bonds may be left out."]}, "run_times": {"this_property": ["Our DFT code, r²SCAN single point, 2 runs (66 atoms): 17 s (9 k-points) and 25 s (3×3×3 k-mesh) on 16 vCPUs (AMD EPYC).", "Our DFT code, r²SCAN single point with band energies, 3 runs (66 atoms): from 31 s (16 k-points, bands at 4 k-points) to 75 s (9 k-points, bands at 25 k-points) on 16 vCPUs (AMD EPYC), summing to 2.9 min.", "Our DFT code, HSE06 single point (66 atoms, 4 k-points): 9.6 min on 32 vCPUs (AMD EPYC).", "Our DFT code, r²SCAN DFPT Γ-point phonons, permittivity and Born charges with their ground state (66 atoms, 2×2×2 k-mesh, further k-points of its own for the field's response): 7.6 min on 16 vCPUs (AMD EPYC).", "pydefect, finite-size charge corrections, 9 runs: 2 to 3 s each on 4 vCPUs, summing to 26 s.", "Its runs, timed or not, include those on the perfect crystal, and any on an element, but not those behind its hull of competing phases."]}}